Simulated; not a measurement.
{"formula": "Ca2Au4Ga3Al", "space_group": "P-4m2", "property": "Bader charges", "method": {"name": "r²SCAN, with Bader's analysis of the density", "program": "our DFT code", "known_error": "In our tests on over 100 crystals, our DFT code's and VASP's mean charges of an element differed by 0.01 e in the median, and by about 0.3 e at most, in perchlorates, where our DFT code's match a calculation with all the electrons."}, "notes": ["Sites are numbered by element in the order of the structure's list, and are given only where an element's atoms differ by 0.05 e or more.", "A Bader charge is not an oxidation state: in a salt it's usually smaller, and in an alloy it also counts how the atoms share the space.", "Our own script averages the atoms' charges, and gives any maximum of the density on a bond between two like atoms of a non-metal or metalloid to those atoms.", "Electrons between the atoms, as in an electride, count as an atom's unless the density has a maximum there.", "The values leave out spin–orbit coupling."], "values": {"mean_charges_e": {"Ca": 1.46, "Au": -1.4, "Ga": 0.35, "Al": 1.63}, "charges_of_unlike_sites_e": {"Au1": -0.86, "Au2": -0.87, "Au3": -1.93}, "mean_basin_volumes_Å3": {"Ca": 14.5, "Au": 28.5, "Ga": 16.5, "Al": 9.7}}, "structure": {"cell": {"a": 4.349, "c": 10.681}, "sites": [["Ca", "2g", 0, 0.5, 0.2473], ["Au", "1a", 0, 0, 0], ["Au", "1b", 0.5, 0.5, 0], ["Au", "2g", 0, 0.5, 0.6325], ["Ga", "1c", 0.5, 0.5, 0.5], ["Ga", "2g", 0, 0.5, 0.8681], ["Al", "1d", 0, 0, 0.5]], "relaxed_in": "r²SCAN", "starting_structure": "a calculated one from the Alexandria database"}, "ground_state": {"method": "r²SCAN", "program": "our DFT code", "energy_above_hull_meV_per_atom": 2, "magnetic_order": "none"}, "run_times": {"this_property": ["Our DFT code, r²SCAN single point with Bader charges (10 atoms, 432 k-points): 37 s on 4 vCPUs (AMD EPYC)."]}}